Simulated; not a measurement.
{"series": "ZnO with 12 X on cation sites, in a cell of 48 formula units, as a film at 0% strain", "what_changes": "the element X", "about": "These values are gathered from the members' own records, and the series may have further members that aren't given here. A pair of members is compared in the methods that have both. The methods disagree on it if two put it in opposite orders, each by more than any stated margin, and it's otherwise too close to tell if one is within that margin. Signs are counted likewise. A percentage is null where the mean size is within the margin. Agreement between methods doesn't show that they're right.", "quantities": [{"quantity": "the wurtzite phase's gap, in eV", "methods_and_checks": ["DFT, from structures that the learned potential PET-MAD proposed. Each semilocal functional has its own relaxations, and any other method is a single point on those of r²SCAN+rVV10. A film is a bulk cell, strained from its own composition's stress-free wurtzite phase. The gap counts a defect's level. The nearest checks against measurements follow. The HSE06 gap, against AlScN, AlBN, AlYN and ZnMgO films: 12% off on 13 values (mark 10%); the changes are 39% off; 7 of 8 go the right way. This missed our marks."], "members": [{"member": "Be", "r²SCAN+rVV10": 2.09, "r²SCAN": 2.12, "PBEsol": 1.56, "LDA": 1.69, "HSE06": 3.42}, {"member": "Ca", "r²SCAN+rVV10": 1.88, "r²SCAN": 1.92, "PBEsol": 1.43, "LDA": 1.52, "HSE06": 3.15}, {"member": "Cd", "r²SCAN+rVV10": 0.76, "r²SCAN": 0.81, "PBEsol": 0.31, "LDA": 0.36, "HSE06": 2.0}], "agreement": {"margin": 0.03, "all methods": {"on_each_member's_sign": {"agree": 3, "disagree": 0}, "on_each_pair's_order": {"agree": 3, "disagree": 0}}, "r²SCAN against r²SCAN+rVV10": {"on_each_member's_sign": {"agree": 3, "disagree": 0}, "on_each_pair's_order": {"agree": 3, "disagree": 0}, "mean_difference": 0.04, "mean_absolute_difference_as_percent_of_the_mean_size": 2.5, "mean_absolute_difference_in_changes_between_members_as_percent_of_their_mean_size": 1.5}, "PBEsol against r²SCAN+rVV10": {"on_each_member's_sign": {"agree": 3, "disagree": 0}, "on_each_pair's_order": {"agree": 3, "disagree": 0}, "mean_difference": -0.477, "mean_absolute_difference_as_percent_of_the_mean_size": 30.2, "mean_absolute_difference_in_changes_between_members_as_percent_of_their_mean_size": 6.0}, "LDA against r²SCAN+rVV10": {"on_each_member's_sign": {"agree": 3, "disagree": 0}, "on_each_pair's_order": {"agree": 3, "disagree": 0}, "mean_difference": -0.387, "mean_absolute_difference_as_percent_of_the_mean_size": 24.5, "mean_absolute_difference_in_changes_between_members_as_percent_of_their_mean_size": 3.0}, "HSE06 against r²SCAN+rVV10": {"on_each_member's_sign": {"agree": 3, "disagree": 0}, "on_each_pair's_order": {"agree": 3, "disagree": 0}, "mean_difference": 1.28, "mean_absolute_difference_as_percent_of_the_mean_size": 81.2, "mean_absolute_difference_in_changes_between_members_as_percent_of_their_mean_size": 6.8}}}, {"quantity": "the barrier to uniform reversal by the layered hexagonal structure, in meV per formula unit", "methods_and_checks": ["DFT, from structures that the learned potential PET-MAD proposed. Each semilocal functional has its own relaxations, and any other method is a single point on those of r²SCAN+rVV10. A film is a bulk cell, strained from its own composition's stress-free wurtzite phase. A barrier is its top over the starting state, so it leaves out the larger climb from any lower structure on the way. Barriers have no measured values. The nearest checks against measurements follow, for r²SCAN+rVV10. The steepest slope of a uniform reversal's energy against its polarisation, in stress-free cells, against alloy films' coercive fields: 4.0 times as large on 9 values (mark 50%). This missed our marks. In clamped AlScN it's 6 times. Films switch by nuclei and moving walls. That slope's relative changes, against those of coercive fields: the changes are 39% off; 12 of 14 go the right way. This met our marks."], "members": [{"member": "Be", "r²SCAN+rVV10": 235.7, "r²SCAN": 224.1, "PBEsol": 231.6, "LDA": 257.5, "HSE06": 232.7}, {"member": "Ca", "r²SCAN+rVV10": 154.7, "r²SCAN": 164.0, "PBEsol": 165.7, "LDA": 170.9, "HSE06": 199.6}, {"member": "Cd", "r²SCAN+rVV10": 217.3, "r²SCAN": 226.7, "PBEsol": 225.9, "LDA": 241.9, "HSE06": 284.7}], "agreement": {"margin": 2.0, "all methods": {"on_each_member's_sign": {"agree": 3, "disagree": 0}, "on_each_pair's_order": {"agree": 2, "disagree": 1}}, "r²SCAN against r²SCAN+rVV10": {"on_each_member's_sign": {"agree": 3, "disagree": 0}, "on_each_pair's_order": {"agree": 2, "disagree": 1}, "mean_difference": 2.37, "mean_absolute_difference_as_percent_of_the_mean_size": 5.0, "mean_absolute_difference_in_changes_between_members_as_percent_of_their_mean_size": 25.9}, "PBEsol against r²SCAN+rVV10": {"on_each_member's_sign": {"agree": 3, "disagree": 0}, "on_each_pair's_order": {"agree": 3, "disagree": 0}, "mean_difference": 5.17, "mean_absolute_difference_as_percent_of_the_mean_size": 3.9, "mean_absolute_difference_in_changes_between_members_as_percent_of_their_mean_size": 18.6}, "LDA against r²SCAN+rVV10": {"on_each_member's_sign": {"agree": 3, "disagree": 0}, "on_each_pair's_order": {"agree": 3, "disagree": 0}, "mean_difference": 20.9, "mean_absolute_difference_as_percent_of_the_mean_size": 10.3, "mean_absolute_difference_in_changes_between_members_as_percent_of_their_mean_size": 10.4}, "HSE06 against r²SCAN+rVV10": {"on_each_member's_sign": {"agree": 3, "disagree": 0}, "on_each_pair's_order": {"agree": 2, "disagree": 1}, "mean_difference": 36.4, "mean_absolute_difference_as_percent_of_the_mean_size": 19.0, "mean_absolute_difference_in_changes_between_members_as_percent_of_their_mean_size": 86.9}}}, {"quantity": "the barrier on the lowest free path found, in meV per formula unit", "methods_and_checks": ["DFT, from structures that the learned potential PET-MAD proposed. Each semilocal functional has its own relaxations, and any other method is a single point on those of r²SCAN+rVV10. A film is a bulk cell, strained from its own composition's stress-free wurtzite phase. A barrier is its top over the starting state, so it leaves out the larger climb from any lower structure on the way. On a free path the rows of atoms needn't reverse in step, so its barrier depends on the cell's size. The main method is r²SCAN+rVV10. The other methods have only the saddle that is highest in the main one. Barriers have no measured values. The nearest checks against measurements follow, for r²SCAN+rVV10. The steepest slope of a uniform reversal's energy against its polarisation, in stress-free cells, against alloy films' coercive fields: 4.0 times as large on 9 values (mark 50%). This missed our marks. In clamped AlScN it's 6 times. Films switch by nuclei and moving walls. That slope's relative changes, against those of coercive fields: the changes are 39% off; 12 of 14 go the right way. This met our marks."], "members": [{"member": "Be", "r²SCAN+rVV10": 52.4, "r²SCAN": 46.4, "PBEsol": 46.9, "LDA": 54.3, "HSE06": 38.9}, {"member": "Ca", "r²SCAN+rVV10": 46.2, "r²SCAN": 41.6, "PBEsol": 40.3, "LDA": 46.4, "HSE06": 38.0}, {"member": "Cd", "r²SCAN+rVV10": 60.1, "r²SCAN": 54.3, "PBEsol": 52.2, "LDA": 59.6, "HSE06": 50.8}], "agreement": {"margin": 2.0, "all methods": {"on_each_member's_sign": {"agree": 3, "disagree": 0}, "on_each_pair's_order": {"agree": 2, "disagree": 0, "too_close_to_tell": 1}}, "r²SCAN against r²SCAN+rVV10": {"on_each_member's_sign": {"agree": 3, "disagree": 0}, "on_each_pair's_order": {"agree": 3, "disagree": 0}, "mean_difference": -5.47, "mean_absolute_difference_as_percent_of_the_mean_size": 10.3, "mean_absolute_difference_in_changes_between_members_as_percent_of_their_mean_size": 10.1}, "PBEsol against r²SCAN+rVV10": {"on_each_member's_sign": {"agree": 3, "disagree": 0}, "on_each_pair's_order": {"agree": 3, "disagree": 0}, "mean_difference": -6.43, "mean_absolute_difference_as_percent_of_the_mean_size": 12.2, "mean_absolute_difference_in_changes_between_members_as_percent_of_their_mean_size": 17.3}, "LDA against r²SCAN+rVV10": {"on_each_member's_sign": {"agree": 3, "disagree": 0}, "on_each_pair's_order": {"agree": 3, "disagree": 0}, "mean_difference": 0.533, "mean_absolute_difference_as_percent_of_the_mean_size": 1.6, "mean_absolute_difference_in_changes_between_members_as_percent_of_their_mean_size": 17.3}, "HSE06 against r²SCAN+rVV10": {"on_each_member's_sign": {"agree": 3, "disagree": 0}, "on_each_pair's_order": {"agree": 2, "disagree": 0, "too_close_to_tell": 1}, "mean_difference": -10.3, "mean_absolute_difference_as_percent_of_the_mean_size": 19.5, "mean_absolute_difference_in_changes_between_members_as_percent_of_their_mean_size": 38.1}}}, {"quantity": "the polarisation that reverses by the layered hexagonal structure, in μC/cm²", "methods_and_checks": ["DFT, from structures that the learned potential PET-MAD proposed. Each semilocal functional has its own relaxations, and any other method is a single point on those of r²SCAN+rVV10. A film is a bulk cell, strained from its own composition's stress-free wurtzite phase. The nearest checks against measurements follow, for r²SCAN+rVV10. The polarisation, against the remanent one of AlScN, AlBN, AlYN, AlGdN, GaScN and ZnMgO films: 7% off on 15 values (mark 10%); the changes are 37% off; 6 of 6 go the right way. This met our marks."], "members": [{"member": "Be", "r²SCAN+rVV10": 92.6, "r²SCAN": 92.0, "PBEsol": 92.8, "LDA": 95.4}, {"member": "Ca", "r²SCAN+rVV10": 69.9, "r²SCAN": 70.3, "PBEsol": 72.2, "LDA": 73.4}, {"member": "Cd", "r²SCAN+rVV10": 79.1, "r²SCAN": 78.6, "PBEsol": 79.6, "LDA": 82.0}], "agreement": {"margin": 0.3, "all methods": {"on_each_member's_sign": {"agree": 3, "disagree": 0}, "on_each_pair's_order": {"agree": 3, "disagree": 0}}, "r²SCAN against r²SCAN+rVV10": {"on_each_member's_sign": {"agree": 3, "disagree": 0}, "on_each_pair's_order": {"agree": 3, "disagree": 0}, "mean_difference": -0.233, "mean_absolute_difference_as_percent_of_the_mean_size": 0.6, "mean_absolute_difference_in_changes_between_members_as_percent_of_their_mean_size": 4.4}, "PBEsol against r²SCAN+rVV10": {"on_each_member's_sign": {"agree": 3, "disagree": 0}, "on_each_pair's_order": {"agree": 3, "disagree": 0}, "mean_difference": 1.0, "mean_absolute_difference_as_percent_of_the_mean_size": 1.2, "mean_absolute_difference_in_changes_between_members_as_percent_of_their_mean_size": 9.3}, "LDA against r²SCAN+rVV10": {"on_each_member's_sign": {"agree": 3, "disagree": 0}, "on_each_pair's_order": {"agree": 3, "disagree": 0}, "mean_difference": 3.07, "mean_absolute_difference_as_percent_of_the_mean_size": 3.8, "mean_absolute_difference_in_changes_between_members_as_percent_of_their_mean_size": 3.1}}}]}